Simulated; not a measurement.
{"series": "The resistance of grain boundaries in TaC (rock salt): symmetric tilt about [-111]", "what_changes": "the tilt angle, which is 0° on (110). A member keeps its usual name, which may be another description of the same boundary.", "about": "These values are gathered from the members' own records, and the series may have further members that aren't given here. A pair of members is compared in the methods that have both. The methods disagree on it if two put it in opposite orders, each by more than any stated margin, and it's otherwise too close to tell if one is within that margin. Signs are counted likewise. A percentage is null where the mean size is within the margin. Agreement between methods doesn't show that they're right.", "quantities": [{"quantity": "the specific resistance at 300 K, in fΩ m²", "methods_and_checks": ["Landauer transmission from plane-wave DFT, in r²SCAN, PBEsol, LAK (the meta-GGA of Lebeda, Aschebrock and Kümmel) and PBEsol+SOC (with spin–orbit coupling), across one flat, ordered boundary that r²SCAN relaxed from potentials' proposals. The resistance leaves out the perfect crystals' ballistic one. We found no usable measurement of the resistance of a boundary or fault in such a compound. On elemental metals' clean boundaries this method missed its lab check, as in earlier studies, since real polycrystals resisted up to several times as much."], "members": [{"member": "Σ7 (321)[-111] symmetric tilt boundary, at 38.2°", "note": "In the transmission's longer slab r²SCAN leaves a force of 0.15 eV/Å on a relaxed atom.", "r²SCAN": 1.45, "PBEsol": 1.42, "LAK": 1.43, "PBEsol+SOC": 1.43}, {"member": "Σ3 (112)[1-10] symmetric tilt boundary, at 60.0°", "note": "In the transmission's longer slab r²SCAN leaves a force of 0.27 eV/Å on a relaxed atom.", "r²SCAN": 1.57, "PBEsol": 1.56, "LAK": 1.53, "PBEsol+SOC": 1.55}], "agreement": {"margin": 0.02, "all methods": {"on_each_member's_sign": {"agree": 2, "disagree": 0}, "on_each_pair's_order": {"agree": 1, "disagree": 0}}, "PBEsol against r²SCAN": {"on_each_member's_sign": {"agree": 2, "disagree": 0}, "on_each_pair's_order": {"agree": 1, "disagree": 0}, "mean_difference": -0.02, "mean_absolute_difference_as_percent_of_the_mean_size": 1.3, "mean_absolute_difference_in_changes_between_members_as_percent_of_their_mean_size": 16.7}, "LAK against r²SCAN": {"on_each_member's_sign": {"agree": 2, "disagree": 0}, "on_each_pair's_order": {"agree": 1, "disagree": 0}, "mean_difference": -0.03, "mean_absolute_difference_as_percent_of_the_mean_size": 2.0, "mean_absolute_difference_in_changes_between_members_as_percent_of_their_mean_size": 16.7}, "PBEsol+SOC against r²SCAN": {"on_each_member's_sign": {"agree": 2, "disagree": 0}, "on_each_pair's_order": {"agree": 1, "disagree": 0}, "mean_difference": -0.02, "mean_absolute_difference_as_percent_of_the_mean_size": 1.3, "mean_absolute_difference_in_changes_between_members_as_percent_of_their_mean_size": 0.0}}}]}